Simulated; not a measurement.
{"formula": "MgCr2(PO4)2", "space_group": "P-1", "property": "refractive index and optical absorption", "method": {"name": "r²SCAN+U by independent particles, moved to HSE06's gap, without excitons, local fields, phonons or spin–orbit coupling", "program": "dft", "known_error": "We have no test on magnets, and in our tests on 54 other crystals with direct gaps over 1.2 eV, it missed the refractive index measured below the gap by 3% on average."}, "notes": ["In a magnet one shift for all transitions is crude, and those within an ion's own shell, which colour many such crystals, are missing.", "The onsets share the error of HSE06's gap. In our tests on 44 magnetic insulators of 3d metals, HSE06 missed the measured gap, mostly an edge of absorption, by 0.7 eV on average, and was usually too wide.", "The remaining notes are on the crystal's structure and ground state.", "In our tests on oxides, the gap in r²SCAN with a U missed measured ones by 0.5 eV on average, and was about as often too wide as too narrow.", "r²SCAN+U can choose the wrong magnetic order, or give one to a crystal that really has none.", "With a U, an order of the d orbitals can distort a crystal far more than it really does."], "structure": {"cell": {"a": 5.015, "b": 9.02, "c": 13.887, "alpha": 91.07, "beta": 97.38, "gamma": 104.66}, "sites": [["Mg", "2i", 0.163, 0.3273, 0.1209], ["Mg", "2i", 0.2533, 0.8354, 0.6168], ["Cr", "1a", 0, 0, 0], ["Cr", "1g", 0, 0.5, 0.5], ["Cr", "2i", 0.3576, 0.7292, 0.2328], ["Cr", "2i", 0.3662, 0.7339, 0.0289], ["Cr", "2i", 0.3957, 0.2311, 0.5348], ["P", "2i", 0.1333, 0.9284, 0.3886], ["P", "2i", 0.2345, 0.4284, 0.8844], ["P", "2i", 0.377, 0.4267, 0.356], ["P", "2i", 0.4218, 0.9296, 0.8556], ["O", "2i", 0.0641, 0.3845, 0.7872], ["O", "2i", 0.1057, 0.368, 0.4018], ["O", "2i", 0.1565, 0.3203, 0.9675], ["O", "2i", 0.1637, 0.8104, 0.4655], ["O", "2i", 0.1693, 0.0559, 0.6148], ["O", "2i", 0.2102, 0.8842, 0.2924], ["O", "2i", 0.2119, 0.5907, 0.9142], ["O", "2i", 0.2183, 0.8771, 0.935], ["O", "2i", 0.2839, 0.8523, 0.7601], ["O", "2i", 0.3113, 0.1181, 0.1033], ["O", "2i", 0.3366, 0.0876, 0.4191], ["O", "2i", 0.3431, 0.3524, 0.2565], ["O", "2i", 0.3934, 0.6171, 0.5698], ["O", "2i", 0.4498, 0.5702, 0.1228], ["O", "2i", 0.456, 0.6043, 0.3558], ["O", "2i", 0.4774, 0.1064, 0.8606]], "relaxed_in": "r²SCAN+U (U = 1 eV on Cr)", "starting_structure": "a calculated one from the Materials Project"}, "values": {"refractive_index_at_long_wavelengths": 1.69, "electronic_permittivity": 2.86, "refractive_index_at_589_nm": 1.71, "refractive_index_at_589_nm_by_polarisation": {"at 44° from b": 1.69, "at 20° from a": 1.71, "at 34° from c": 1.73}, "birefringence_at_long_wavelengths": 0.035, "birefringence_at_589_nm": 0.037, "abbe_number": 54, "onset_of_direct_absorption_at_1_per_μm_eV": 3.98, "onset_above_band_gap_eV": 0.2, "onset_of_direct_absorption_at_10_per_μm_eV": 6.8, "direct_absorption_at_589_nm_per_μm": 0, "efficiency_of_an_ideal_solar_cell_0.5_μm_thick_by_direct_absorption_percent": 0.1}, "ground_state": {"method": "r²SCAN+U", "program": "dft", "energy_above_hull_meV_per_atom": 81, "magnetic_order": "antiferromagnetic"}, "notes_on_the_results": {"notes": ["Every transition is moved up by 1.86 eV, which makes the least direct gap 3.79 eV, as in HSE06. That is also its band gap, to within 0.02 eV.", "The transition across r²SCAN+U's least direct gap is forbidden or nearly so: its Kane energy 2|p|²/m is under 0.01 eV. No transition at that point up to 3.0 eV higher has a mean Kane energy of 1 eV.", "Some polarisation reaches 1 per μm at 3.89 eV, and each has done so by 4.10 eV. But they don't all reach it at once until 5.24 eV.", "Up to 11 eV, the mean ε₂, smoothed by 0.1 eV, has peaks of 0.15 at 4.2 eV, 0.41 at 6.3 eV, 1.1 at 7.3 eV and 2.4 at 9.9 eV.", "The remaining notes are on the crystal's structure and ground state.", "The crystal's relaxation began in space group C2/c with 52 atoms in the primitive cell, and didn't keep that symmetry."]}, "run_times": {"this_property": ["HSE06 single point with band energies (104 atoms, 4 k-points, bands at 3 k-points, spin-polarised): 1.9 min on 32 vCPUs (AMD EPYC).", "r²SCAN+U single point with independent-particle optics (104 atoms, 40 k-points, 20-point k-mesh for the optics, 738 bands, k·p interpolation between the k-points, spin-polarised): 6.5 min on 16 vCPUs (AMD EPYC).", "r²SCAN+U single point with independent-particle optics (104 atoms, 40 k-points, 1 k-point for the optics, 219 empty bands, spin-polarised): 9.4 min on 32 vCPUs (Intel Xeon).", "Together these used 7.8 vCPU-hours."]}}